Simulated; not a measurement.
{"formula": "YRh4B4", "space_group": "P4_2/nmc", "property": "optical response and colour of a metal", "method": {"name": "r²SCAN", "program": "dft", "known_error": "In our tests on 21 metals, its reflectance near 633 nm missed the measured one by 4 percentage points in the median, but by 19 to 28 in copper, TiN and AuAl₂, and in an earlier test by 38 in VN."}, "notes": ["The spectrum is that of independent particles, without local fields or spin–orbit coupling. The free electrons' damping isn't calculated, but taken as 0.1 eV. The transitions between bands are smeared by 0.1 eV, and their lifetimes, which would smooth peaks and dips, are left out.", "A reflectance is a flat surface's at normal incidence, and the colour is that of its mirror reflection in daylight. They and ε are means over polarisations. The film is free-standing and has that mean ε, and the sunlight is AM1.5G. The sphere is far smaller than the wavelength, and a value for a range is a mean over photon energy. The dip is the lowest clear local minimum from 390 to 750 nm, and its place is only rough.", "The lowest plasmon is taken as the first energy at which ε₁ rises through zero with an ε₂ under 2, or under 5 if that zero is sharp. The strongest peak of energy loss can lie far higher. Over 8 eV ε₁ often grazes zero, so the plasmon can be many eV wide, and another zero could have counted. Its energy hasn't been tested against measurement.", "The remaining notes are on the crystal's structure and ground state.", "A real form can lie above another if it is made at high pressure or temperature. DFT can also misrank two forms, as r²SCAN puts rutile above anatase, and hcp Co above bcc."], "caution": "The crystal's structure or ground state is in some doubt; see the notes after the results.", "values": {"unscreened_plasma_energy_of_free_electrons_eV": 3.72, "least_unscreened_plasma_energy_over_polarisations_eV": 3.14, "polarisation_of_plasmon_and_onset": "across c", "lowest_plasmon_eV": 18.88, "interband_onset_eV": null, "reflectance_percent": {"450 nm": 53, "550 nm": 51, "633 nm": 53, "650 nm": 54}, "permittivity_at_633_nm": {"ε1": 0.12, "ε2": 19}, "dip_in_reflectance": {"wavelength_nm": 510, "reflectance_percent": 49}, "interband_ε2": {"0.5 eV": 50, "0.75 eV": 39, "1 eV": 24, "1.25 eV": 27, "1.5 eV": 27, "2 eV": 19, "3 eV": 16, "5 eV": 9.0}, "colour_CIELAB": {"L*": 76, "a*": 3, "b*": -2, "C*": 3}, "sunlight_absorbed_by_an_opaque_piece_percent": 44, "daylight_through_a_10_nm_film_percent": 24, "width_of_hyperbolic_range_eV": 0.0, "absorption_of_a_small_sphere_in_water_um2_per_um3": {"400 to 700 nm": 14, "700 to 1350 nm": 5.2}, "mean_interband_ε2_from_800_to_2500_nm": 31}, "structure": {"origin_choice": 2, "cell": {"a": 5.309, "c": 7.416}, "sites": [["Y", "2a", 0.75, 0.25, 0.75], ["Rh", "8g", 0.25, 0.5016, 0.6047], ["B", "8g", 0.25, 0.0799, 0.9003]], "relaxed_in": "r²SCAN", "starting_structure": "a measured one from the Crystallography Open Database"}, "ground_state": {"method": "r²SCAN", "program": "dft", "energy_above_hull_meV_per_atom": 19, "magnetic_order": "none"}, "notes_on_the_results": {"notes": ["The DFT code found the electrons' ground state again for the spectrum, with its own PAW datasets, at the structure that an earlier build had relaxed. The spectrum's ε₁ includes, at each photon energy, the part from the empty bands above those that are summed, and from the atoms' cores where their datasets allow that.", "The free electrons' plasma energy is 3.72 eV (4.0 across c and 3.1 along c). The plasmon is given for light polarised across c, where the crystal conducts best. That polarisation's ε₁ first rises through zero at 1.20 eV, but with an ε₂ of 22 that is too damped to count as a plasmon. The lowest zero that is sharp, or has little loss, is the plasmon at 18.88 eV.", "For light polarised across c, the ε₂ of the transitions between bands is already over 1 at 0.3 eV, the lowest energy that is looked at, so no onset is given. A clear window, in which it stays under 1 just above the plasmon, is looked for only where the plasmon lies under 5 eV.", "At 633 nm, by axis, ε is 1.2 + 17i across c and −2.0 + 23i along c. Depending on the polarisation, it reflects 50% across c and 58% along c, a contrast of 7 points by the unrounded values.", "The absorption of a small sphere of it in water has no strong, clear peak between 0.5 and 5 eV, but rises to 41 μm² per μm³ by 5 eV. The sphere's plasmon needs ε₁ near −3.5 and a small ε₂.", "From 6.52 eV to 7.14 eV, ε₁ is negative for one polarisation and positive for another, and that is the widest of several such stretches. But to count as hyperbolic it has to be larger in size than ε₂ in both, and no such range is 0.05 eV wide. Within that stretch it comes nearest at 6.62 eV, where ε is 0.62 + 8.1i across c and −0.66 + 8.1i along c.", "ε₁ only grazes zero at the plasmon of 18.88 eV, so a small change in ε₁ would remove that crossing. At energies just above the plasmon it stays under 0.04, and it turns negative again at 19.11 eV. Its widest positive stretch after that is from 21.18 eV to the spectrum's end, at 24.00 eV.", "The remaining notes are on the crystal's structure and ground state.", "Another structure of this formula, one built by analogy with a form of YIr₄B₄, in space group P4_2/n, lies 13 meV per atom below the crystal."]}, "run_times": {"this_property": ["r²SCAN single point with independent-particle optics (18 atoms, 256 k-points, 120 empty bands, k·p interpolation between the k-points): 80 s on 16 vCPUs (Intel Xeon)."]}}